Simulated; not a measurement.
{"formula": "Bi3W2SbO12", "space_group": "P1", "property": "effective masses", "method": {"name": "r²SCAN without spin–orbit coupling or phonons, as the bare bands' conductivity masses, averaged over each edge's carriers at 300 K", "program": "The DFT code and BoltzTraP2 26.3.1", "known_error": "We have no test on bands as narrow as its holes', whose masses depend strongly on the functional, and whose real carriers often hop as small polarons, while in our tests the electrons' masses of 12 semiconductors were 8% off HSE06's."}, "notes": ["A carrier's mass is the harmonic mean over directions.", "The distance to the next band is the least at one k-point, among the states within 0.1 eV of the edge.", "Spin–orbit coupling on its heavy atoms can change the masses markedly.", "Coordinates of k are in the reciprocal axes of the conventional cell."], "structure": {"cell": {"a": 5.466, "b": 5.514, "c": 8.752, "alpha": 108.64, "beta": 89.99, "gamma": 90.58}, "sites": [["Bi", "1a", 0, 0, 0], ["Bi", "1a", 0.0536, 0.3608, 0.6887], ["Bi", "1a", 0.5027, 0.8547, 0.6869], ["W", "1a", 0.0215, 0.7261, 0.3414], ["W", "1a", 0.5266, 0.2282, 0.34], ["Sb", "1a", 0.5604, 0.4882, 0.9894], ["O", "1a", 0.1015, 0.9047, 0.556], ["O", "1a", 0.2456, 0.7313, 0.8326], ["O", "1a", 0.2402, 0.4771, 0.3058], ["O", "1a", 0.2977, 0.9818, 0.3031], ["O", "1a", 0.3091, 0.2354, 0.839], ["O", "1a", 0.4478, 0.402, 0.5556], ["O", "1a", 0.5907, 0.2005, 0.1239], ["O", "1a", 0.7489, 0.7153, 0.8455], ["O", "1a", 0.789, 0.0612, 0.3757], ["O", "1a", 0.753, 0.5637, 0.3808], ["O", "1a", 0.7968, 0.2287, 0.8515], ["O", "1a", 0.9534, 0.6885, 0.1253]], "relaxed_in": "r²SCAN", "starting_structure": "a calculated one from the Materials Project"}, "values": {"electron_mass_mₑ": 1.6, "electron_masses_by_direction_mₑ": {"at 7° from b": 0.73, "at 7° from the normal to the bc plane": 2.4, "normal to the ab plane": 17}, "electron_density_of_states_mass_mₑ": 3.2, "effective_density_of_conduction_states_at_300_K_per_cm3": 1.5e+20, "conduction_bottom_at": "near k = (0.11, 0.01, −0.45)", "distance_to_the_next_conduction_band_eV": 0.83, "hole_mass_mₑ": 4.1, "hole_masses_by_direction_mₑ": {"at 7° from the normal to the bc plane": 2.2, "at 7° from b": 4.5, "at 2° from the normal to the ab plane": 19}, "hole_density_of_states_mass_mₑ": 5.2, "effective_density_of_valence_states_at_300_K_per_cm3": 3e+20, "valence_top_at": "near k = (0.48, −0.45, 0.66)", "distance_to_the_next_valence_band_eV": 0.61}, "ground_state": {"method": "r²SCAN", "program": "dft", "energy_above_hull_meV_per_atom": 8, "magnetic_order": "none"}, "notes_on_the_results": {"notes": ["The remaining notes are on the crystal's structure and ground state.", "Without spin–orbit coupling, a wide gap in r²SCAN of an oxide of Bi is typically within about 10% of the measured edge of absorption."]}, "run_times": {"this_property": ["r²SCAN single point with band energies, 5 runs (18 atoms, 36 k-points): from 24 s (bands at 109 k-points) to 41 s (bands at 287 k-points) on 16 vCPUs (AMD EPYC), summing to 2.8 min.", "r²SCAN single point with band energies (18 atoms, 36 k-points, bands at 2 k-points): 19 s on 4 vCPUs (AMD EPYC).", "BoltzTraP2, band interpolation and Boltzmann transport (18 atoms, 2 bands, 626 irreducible k-points): 8 s on 4 vCPUs (AMD EPYC).", "Together these used 46 vCPU-minutes."]}}